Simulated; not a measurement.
{"formula": "CaPdF6", "space_group": "P-31c", "property": "refractive index and optical absorption", "method": {"name": "r²SCAN by independent particles, moved to HSE06's gap, without excitons, local fields, phonons or spin–orbit coupling", "program": "dft", "known_error": "In our tests on 54 crystals with direct gaps over 1.2 eV, it missed the refractive index measured below the gap by 3% on average, while Abbe numbers were about a quarter too high, and absorption near the edge was often only half the measured."}, "notes": ["If this gap lies between the filled and the empty d levels of Pd, excitations within that shell can absorb light far below it.", "The onsets share the error of HSE06's gap. We have no test on such crystals, and in our tests on nine compounds of Pd, Pt or Ir without moments, none an oxide, fluoride or chloride, HSE06 missed the measured gap by 0.3 eV on average, either way.", "The remaining notes are on the crystal's structure and ground state.", "In our tests on compounds of Rh, Ir, Pd, Pt or Au with oxygen or a halogen, the gap in r²SCAN was typically 30 to 50% narrower than HSE06's, which may itself be too wide."], "structure": {"cell": {"a": 5.138, "c": 9.857}, "sites": [["Ca", "2c", "1/3", "2/3", 0.25], ["Pd", "2b", 0, 0, 0], ["F", "12i", 0.0085, 0.3055, 0.6139]], "relaxed_in": "r²SCAN", "starting_structure": "a calculated one from the Alexandria database"}, "values": {"refractive_index_at_long_wavelengths": 1.65, "electronic_permittivity": 2.71, "refractive_index_at_589_nm": 1.68, "refractive_index_at_589_nm_by_polarisation": {"across c": 1.67, "along c": 1.69}, "birefringence_at_long_wavelengths": 0.018, "birefringence_at_589_nm": 0.019, "abbe_number": 33, "onset_of_direct_absorption_at_1_per_μm_eV": 4.64, "onset_above_band_gap_eV": 0.24, "onset_of_direct_absorption_at_10_per_μm_eV": 6.04, "direct_absorption_at_589_nm_per_μm": 0, "efficiency_of_an_ideal_solar_cell_0.5_μm_thick_by_direct_absorption_percent": 0.0}, "ground_state": {"method": "r²SCAN", "program": "dft", "energy_above_hull_meV_per_atom": 0, "magnetic_order": "none"}, "notes_on_the_results": {"notes": ["Every transition is moved up by 1.80 eV, which makes the least direct gap 4.39 eV, as in HSE06. That is also its band gap.", "The transition across r²SCAN's least direct gap, at M, is forbidden or nearly so: its Kane energy 2|p|²/m is under 0.01 eV. No transition at that point up to 3.0 eV higher has a mean Kane energy of 1 eV.", "Up to 11 eV, the mean ε₂, smoothed by 0.1 eV, has peaks of 0.47 at 4.9 eV, 4.4 at 6.8 eV and 15 at 7.8 eV."]}, "run_times": {"this_property": ["HSE06 single point with band energies (16 atoms, 48 k-points, bands at 2 k-points): 24 s on 16 vCPUs (AMD EPYC).", "r²SCAN single point with independent-particle optics, 2 runs (16 atoms, 75 k-points): 12 s (1 k-point for the optics, 46 empty bands) and 3.6 min (69 empty bands, k·p interpolation between the k-points) on 4 vCPUs (AMD EPYC).", "Together these used 22 vCPU-minutes."]}}